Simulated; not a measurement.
{"formula": "CaNb2O6", "space_group": "Pbcn", "property": "each d shell's own U and V, and the gap and moments with them", "method": {"name": "linear response for U and V in r²SCAN, starting from the crystal as relaxed in r²SCAN", "program": "dft", "settings": {"element": "Nb"}, "run_in": "r²SCAN+U+V", "as_run": ["The DFT code calculated U and V by linear response in r²SCAN, without spin and with no atom moved, and repeated that until they were self-consistent."], "by_quantity": ["band gap: r²SCAN with its own U and V"], "in_general": "U, the repulsion within a d shell, and V, that with the ligands' p shells, come from their occupations' response to shifted levels, self-consistently in r²SCAN, on the ground state's structure and magnetic order. A U belongs to its functional and orbitals, here the 2+ ions'. Gaps missed measured ones by 0.4 eV on average in chlorides, bromides and chalcogenides, and 1 in oxides. MnF₂'s is over 3 eV too narrow. The DFT code calculates the states, their responses and each U and V. Our own scripts take means, gaps and orbitals' shares from its outputs, and the middle of any V that it gives only as a range.", "caveats": ["U and V are calculated, but the orbitals on which they act were chosen here partly for giving gaps nearer to some measured ones, perhaps including this crystal's."]}, "notes": ["The DFT code calculated U and V by linear response in r²SCAN, without spin and with no atom moved, and repeated that until they were self-consistent."], "structure": {"cell": {"a": 15.001, "b": 5.784, "c": 5.218}, "sites": [["Ca", "4c", 0, 0.2221, 0.25], ["Nb", "8d", 0.1651, 0.3138, 0.7009], ["O", "8d", 0.0884, 0.0986, 0.5954], ["O", "8d", 0.0997, 0.4304, 0.9916], ["O", "8d", 0.243, 0.3599, 0.3766]], "relaxed_in": "r²SCAN", "starting_structure": "a measured one from the Crystallography Open Database"}, "values": {"mean_U_by_linear_response_in_r²SCAN_in_eV": 3.96, "mean_V_to_the_ligands_by_linear_response_in_r²SCAN_in_eV": 1.1, "band_gap_by_r²SCAN+U+V_in_eV": 5.22, "band_gap_by_r²SCAN+U_with_its_own_U_and_no_V_in_eV": 4.74, "largest_moment_of_an_atom_by_r²SCAN+U+V_in_μB": 0}, "notes_on_the_results": {"notes": ["U: Nb 3.96 eV. V: Nb–O 1.27 eV at 1.78 Å and 0.75 eV at 2.40 Å, with 1.04 to 1.22 eV at lengths between.", "Raising the d levels of one Nb atom drives electrons out of its shell at 0.351 per eV with the potential held, and at 0.154 once the other electrons have responded. U is roughly the difference of those two rates' reciprocals.", "Occupations of the natural d orbitals, out of 1: Nb, 2.72 electrons, 0.34, 0.32, 0.25 × 2, 0.20 of each spin.", "Band gap: U and V give 5.22 eV, the same U alone gives 4.74 eV, and plain r²SCAN gives 4.22 eV.", "Within 0.3 eV of the k-mesh's band edges, the valence band is 97% O p, and the conduction band 82% Nb d and 14% O p. Here d is counted on the 2+ ions' orbitals."]}, "run_times": {"this_calculation": ["r²SCAN+U+V self-consistent Hubbard parameters by DFPT with ground states and bands (36 atoms, 6 k-points, 9-point q-mesh): 25 min on 32 vCPUs (Intel Xeon)."]}}